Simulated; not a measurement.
{"formula": "C9H18N2O3S", "space_group": "P2_1", "property": "effective masses", "method": {"name": "r²SCAN+rVV10 without spin–orbit coupling or phonons, as the bare bands' conductivity masses, averaged over each edge's carriers at 300 K", "program": "The DFT code and BoltzTraP2 26.3.1"}, "notes": ["A carrier's mass is the harmonic mean over directions.", "The distance to the next band is the least at one k-point, among the states within 0.1 eV of the edge.", "A density-of-states mass gives the effective density of states at 300 K, and can lie under the conductivity mass where a band isn't parabolic.", "Coordinates of k are in the reciprocal axes of the conventional cell.", "The remaining notes are on the crystal's structure and ground state.", "In a crystal of molecules, the gap in r²SCAN+rVV10 was typically 35 to 45% narrower than by G₀W₀ in our tests."], "structure": {"cell": {"a": 5.558, "b": 10.974, "c": 8.56, "beta": 94.21}, "sites": [["C", "2a", 0.026, 0, 0.3543], ["C", "2a", 0.0437, 0.4192, 0.3768], ["C", "2a", 0.0977, 0.2834, 0.1558], ["C", "2a", 0.1609, 0.3711, 0.0257], ["C", "2a", 0.1607, 0.4747, 0.5283], ["C", "2a", 0.3262, 0.6253, 0.1616], ["C", "2a", 0.3716, 0.4013, 0.6025], ["C", "2a", 0.4238, 0.4159, 0.0456], ["C", "2a", 0.4554, 0.5544, 0.0401], ["H", "2a", 0.0353, 0.4479, 0.0247], ["H", "2a", 0.0602, 0.5458, 0.7481], ["H", "2a", 0.0958, 0.7639, 0.8527], ["H", "2a", 0.0984, 0.9131, 0.3173], ["H", "2a", 0.1247, 0.3247, 0.9133], ["H", "2a", 0.1726, 0.0567, 0.4043], ["H", "2a", 0.1345, 0.6022, 0.1557], ["H", "2a", 0.1954, 0.1978, 0.1464], ["H", "2a", 0.3162, 0.2951, 0.3675], ["H", "2a", 0.3087, 0.31, 0.6298], ["H", "2a", 0.337, 0.7229, 0.1365], ["H", "2a", 0.3515, 0.0756, 0.9456], ["H", "2a", 0.3901, 0.5897, 0.9248], ["H", "2a", 0.4031, 0.0602, 0.6631], ["H", "2a", 0.4411, 0.4455, 0.7103], ["H", "2a", 0.5103, 0.3832, 0.1564], ["H", "2a", 0.4722, 0.8766, 0.0455], ["H", "2a", 0.5205, 0.3932, 0.5267], ["O", "2a", 0.0788, 0.7014, 0.4206], ["O", "2a", 0.1497, 0.9587, 0.6837], ["O", "2a", 0.4404, 0.6612, 0.6024], ["N", "2a", 0.1674, 0.3315, 0.3105], ["N", "2a", 0.432, 0.6024, 0.3211], ["S", "2a", 0.2787, 0.6237, 0.4705]], "relaxed_in": "r²SCAN+rVV10", "starting_structure": "a measured one from the Crystallography Open Database"}, "values": {"electron_mass_mₑ": 20, "electron_masses_by_direction_mₑ": {"along a": 18, "normal to the ab plane": 19, "along b": 25}, "electron_density_of_states_mass_mₑ": 19, "effective_density_of_conduction_states_at_300_K_per_cm3": 2e+21, "conduction_bottom_at": "near k = (0.42, 0.33, −0.17)", "distance_to_the_next_conduction_band_eV": 0.0, "hole_mass_mₑ": 8.0, "hole_masses_by_direction_mₑ": {"along b": 6.6, "at 23° from the normal to the bc plane": 8.0, "at 9° from [10−1]": 10}, "hole_density_of_states_mass_mₑ": 5.7, "effective_density_of_valence_states_at_300_K_per_cm3": 3.4e+20, "valence_top_at": "zone-boundary point k = (0, 0, 0.5)", "distance_to_the_next_valence_band_eV": 0.0}, "ground_state": {"method": "r²SCAN+rVV10", "program": "dft", "energy_above_hull_meV_per_atom": 142, "magnetic_order": "none"}, "notes_on_the_results": {"notes": ["The remaining notes are on the crystal's structure and ground state.", "Its volume ends 6% smaller than in the measured structure from which it began. The calculation leaves out thermal and zero-point expansion."], "on_the_method": {"known_error": "We have no test on crystals of molecules or on bands as narrow as its electrons' and holes', whose masses depend strongly on the functional, and whose real carriers often hop as small polarons."}}, "run_times": {"this_property": ["r²SCAN+rVV10 single point with band energies, 6 runs (66 atoms, 24 k-points): from 13 s (bands at 1 k-point) to 3.1 min (bands at 320 k-points) on 16 vCPUs (Intel Xeon), summing to 7.9 min.", "BoltzTraP2, band interpolation and Boltzmann transport (66 atoms, 8 bands, 268 irreducible k-points): 5 s on 4 vCPUs (Intel Xeon).", "Together these used 2.1 vCPU-hours."]}}